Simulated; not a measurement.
{"formula": "Cs2KAlBi2", "space_group": "Ibam", "property": "relaxed structure and formation energy", "method": {"name": "r²SCAN+rVV10", "program": "our DFT code"}, "notes": ["A learned potential took the relaxation's first steps, and DFT finished it. No distortion of lower symmetry was looked for, except any that an order of spins or orbitals brings, so the crystal may be unstable against one.", "The values with spin–orbit coupling rest on a further run, with no atom moved. All the others leave it out. In our tests on six compounds, our DFT code and VASP differed by 0.01 eV per atom on average in the coupling's effect on the formation energy.", "The hull is built from a list of measured and predicted phases of these elements, in the same method. Most of those were relaxed by a learned potential and then loosely by DFT, which in a few left the potential's cell as it was.", "Without spin–orbit coupling, which lowers free atoms of Tl, Pb, Bi and Po, the cohesive energy is too high.", "The formation energy is relative to bcc Cs, bcc K, fcc Al and rhombohedral Bi.", "Our list of phases has no other structure of this formula, so none was compared.", "Its two gaps alone don't show whether spin–orbit coupling has inverted the bands.", "Without spin–orbit coupling, the gap in r²SCAN+rVV10 of a compound of Pb, Bi or Po can be far wider than the real one, as it is in PbTe and Bi₂Te₃.", "With spin–orbit coupling a gap in r²SCAN+rVV10 is usually too narrow, unless the bands are inverted, so it needn't be nearer the real one than the gap without."], "values": {"formation_energy_eV_per_atom": -0.512, "energy_above_hull_meV_per_atom": 0, "cohesive_energy_eV_per_atom": 2.4, "band_gap_eV": 0.78, "gap_is_direct": false, "least_direct_gap_eV": 0.83, "density_g_per_cm3": 4.93, "volume_Å3_per_atom": 42.13, "magnetic_order": "none", "formation_energy_with_spin_orbit_eV_per_atom": -0.498, "band_gap_with_spin_orbit_eV": 0.48, "least_direct_gap_with_spin_orbit_eV": 0.55, "dimensions_of_bonding": 3, "is_polar": false, "nearest_neighbours_Å": {"Al–Bi": 2.85, "K–Bi": 3.5, "Cs–Bi": 3.79}, "neighbours": {"Cs": "6 Bi at 3.79 to 4.73 Å, 2 K at 3.96 Å, 2 Al at 3.98 Å and 4 Cs (2 at 4.58 and 2 at 4.84 Å)", "K": "4 Bi at 3.50 Å, 2 K at 3.73 Å and 4 Cs at 3.96 Å", "Al": "4 Bi at 2.85 Å, 2 Al at 3.73 Å and 4 Cs at 3.98 Å", "Bi": "2 Al at 2.85 Å (82° apart), 2 K at 3.50 Å, 6 Cs at 3.79 to 4.73 Å and 1 Bi at 4.30 Å"}, "lowest_mixture_of_other_formulas": [{"formula": "Cs3Al2Bi3", "space_group": "P2_1/m", "share_of_atoms": 0.444, "formation_energy_eV_per_atom": -0.442, "structure_is_by_analogy": true}, {"formula": "Cs6K3AlBi4", "space_group": "P6_3/mmc", "share_of_atoms": 0.389, "formation_energy_eV_per_atom": -0.568, "structure_is_by_analogy": true}, {"formula": "K3AlBi2", "space_group": "Ibam", "share_of_atoms": 0.167, "formation_energy_eV_per_atom": -0.453, "structure_is_from": "OQMD"}], "energy_above_that_mixture_meV_per_atom": -19}, "structure": {"cell": {"a": 8.094, "b": 16.752, "c": 7.458}, "sites": [["Cs", "8j", 0.252, 0.3293, 0], ["K", "4a", 0, 0, 0.25], ["Al", "4b", 0.5, 0, 0.25], ["Bi", "8j", 0.1865, 0.5915, 0]], "relaxed_in": "r²SCAN+rVV10", "before_relaxation": {"source": "a calculated one from the Alexandria database", "space_group": "Ibam", "cell": {"a": 8.481, "b": 16.99, "c": 7.603}, "sites": [["Cs", "8j", 0.2284, 0.3291, 0], ["K", "4a", 0, 0, 0.25], ["Al", "4b", 0.5, 0, 0.25], ["Bi", "8j", 0.1869, 0.5877, 0]]}}, "notes_on_the_results": {"notes": ["The relaxed crystal is itself among the listed phases, one from Alexandria.", "No moments survive from a start with parallel spins.", "The band gap is indirect, from a point near k = (0, 0.57, 0) to Γ. At their nearest, the two edges' k-points lie 0.22 Å⁻¹ apart. The least direct gap lies at Γ. Here k is in the reciprocal axes of the conventional cell."], "on_the_method": {"known_error": "On compounds with a large volume per atom in our tests, it missed measured formation enthalpies by 0.06 eV per atom and volumes by 1.7% on average. Its competing phases and elements may have used any of our builds. Put on one zero, their energies agreed within 0.13 meV per atom in nine of ten, but about one magnetic run in fifty ended in another state."}}, "run_times": {"relaxation_and_ground_state": ["The learned potential PET-MAD, first guess at the structure, which DFT may not use (12 atoms): 11 s on 4 vCPUs (AMD EPYC).", "Our DFT code, r²SCAN+rVV10 single point, 2 runs (12 atoms): 15 s (32 k-points) and 18 s (16 k-points, spin-polarised) on 4 vCPUs (Intel Xeon).", "Our DFT code, r²SCAN+rVV10 relaxation, 2 runs (12 atoms): 8 s (32 k-points, 7 steps) and 11 s (75 k-points, 2 steps) on 16 vCPUs.", "Our DFT code, r²SCAN+rVV10 single point with band energies (12 atoms, 48 k-points, bands at 63 k-points): 27 s on 16 vCPUs (Intel Xeon).", "Our DFT code, r²SCAN+rVV10 single point with band energies (12 atoms, 48 k-points, bands at 11 k-points): 26 s on 4 vCPUs (Intel Xeon).", "Our DFT code, r²SCAN+rVV10+SOC single point with band energies, 2 runs (12 atoms, 32 k-points): 24 s (bands at 10 k-points) and 35 s (with a search for the band edges over many further k-points) on 16 vCPUs (Intel Xeon).", "Together these used 33 vCPU-minutes."]}}